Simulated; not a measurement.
{"formula": "P2NHF4", "space_group": "P2_1/c", "property": "spin–orbit splittings at the band edges", "method": {"name": "r²SCAN with spin–orbit coupling", "program": "dft", "known_error": "In our tests on 11 semiconductors with no atom heavier than tellurium, r²SCAN's split-off energies were typically 5% under the measured ones (in Carrier and Wei, arXiv:cond-mat/0403409), while its gaps are usually too narrow, and its spin splittings have had only one test against measurement (Sakano et al., arXiv:1205.3005)."}, "notes": ["The bands, and so the gap, were made self-consistent with spin–orbit coupling, with no atom moved.", "The crystal has an inversion, which with time reversal keeps every level twofold, so no band's spins are split.", "The remaining notes are on the crystal's structure and ground state.", "In a crystal of molecules, the gap in r²SCAN+rVV10 was typically 35 to 45% narrower than by G₀W₀ in our tests."], "structure": {"cell": {"a": 8.262, "b": 4.557, "c": 13.632, "beta": 121.12}, "sites": [["P", "4e", 0.1944, 0.0822, 0.3483], ["P", "4e", 0.2117, 0.6643, 0.6572], ["N", "4e", 0.3075, 0.6186, 0.7993], ["H", "4e", 0.4336, 0.7161, 0.8556], ["F", "4e", 0.1821, 0.6479, 0.932], ["F", "4e", 0.2411, 0.4892, 0.1557], ["F", "4e", 0.3701, 0.2559, 0.448], ["F", "4e", 0.3915, 0.5823, 0.6483]], "relaxed_in": "r²SCAN+rVV10", "starting_structure": "a measured one from the Crystallography Open Database"}, "values": {"r²SCAN_gap_without_the_coupling_eV": 5.07, "r²SCAN_gap_with_the_coupling_eV": 5.07, "valence_top_at": "Γ", "conduction_bottom_at": "Γ", "valence_spin_splitting_meV": 0, "valence_spin_splitting_coefficient_α_eV_Å": 0, "conduction_spin_splitting_meV": 0, "conduction_spin_splitting_coefficient_α_eV_Å": 0}, "ground_state": {"method": "r²SCAN+rVV10", "program": "dft", "energy_above_hull_meV_per_atom": 132, "magnetic_order": "none"}, "notes_on_the_results": {"notes": ["Without the coupling, neither edge is a threefold level that lies clear of the other bands, so no split-off energy is given.", "The remaining notes are on the crystal's structure and ground state.", "Its volume ends 10% smaller than in the measured structure from which it began. The calculation leaves out thermal and zero-point expansion."]}, "run_times": {"this_property": ["r²SCAN single point (32 atoms, 24 k-points): 13 s on 4 vCPUs (Intel Xeon).", "r²SCAN single point (32 atoms, 96 k-points): 17 s on 16 vCPUs (Intel Xeon).", "r²SCAN single point with band energies, 2 runs (32 atoms, 24 k-points): 11 s (bands at 11 k-points) and 15 s (bands at 72 k-points) on 16 vCPUs (Intel Xeon).", "r²SCAN+SOC single point with band energies (32 atoms, 24 k-points, with a search for the band edges over many further k-points): 47 s on 16 vCPUs (Intel Xeon).", "Together these used 25 vCPU-minutes."]}}